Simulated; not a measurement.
{"formula": "Mg2IrPd", "space_group": "Fm-3m", "property": "optical response and colour of a metal", "method": {"name": "r²SCAN", "program": "dft", "known_error": "In our tests on 21 metals, its reflectance near 633 nm missed the measured one by 4 percentage points in the median, but by 19 to 28 in copper, TiN and AuAl₂, and in an earlier test by 38 in VN."}, "notes": ["The spectrum is that of independent particles, without local fields or spin–orbit coupling. The free electrons' damping isn't calculated, but taken as 0.1 eV. The transitions between bands are smeared by 0.1 eV, and their lifetimes, which would smooth peaks and dips, are left out.", "A reflectance is a flat surface's at normal incidence, and the colour is that of its mirror reflection in daylight. They and ε are means over polarisations. The film is free-standing and has that mean ε, and the sunlight is AM1.5G. The sphere is far smaller than the wavelength, and a value for a range is a mean over photon energy.", "The lowest plasmon is taken as the first energy at which ε₁ rises through zero with an ε₂ under 2, or under 5 if that zero is sharp. The strongest peak of energy loss can lie far higher. Over 8 eV ε₁ often grazes zero, so the plasmon can be many eV wide, and another zero could have counted. Its energy hasn't been tested against measurement."], "values": {"unscreened_plasma_energy_of_free_electrons_eV": 6.54, "lowest_plasmon_eV": 15.45, "interband_onset_eV": null, "reflectance_percent": {"450 nm": 61, "550 nm": 63, "633 nm": 67, "650 nm": 67}, "permittivity_at_633_nm": {"ε1": -11, "ε2": 16}, "interband_ε2": {"0.5 eV": 25, "0.75 eV": 30, "1 eV": 29, "1.25 eV": 27, "1.5 eV": 23, "2 eV": 15, "3 eV": 7.6, "5 eV": 5.2}, "plasmonic_quality_−ε1/ε2_at_633_nm": 0.69, "colour_CIELAB": {"L*": 84, "a*": 2, "b*": 3, "C*": 3}, "sunlight_absorbed_by_an_opaque_piece_percent": 31, "daylight_through_a_10_nm_film_percent": 29, "absorption_of_a_small_sphere_in_water_um2_per_um3": {"400 to 700 nm": 22, "700 to 1350 nm": 4.5}, "mean_interband_ε2_from_800_to_2500_nm": 27}, "structure": {"cell": {"a": 6.225}, "sites": [["Mg", "8c", 0.25, 0.25, 0.25], ["Ir", "4a", 0, 0, 0], ["Pd", "4b", 0.5, 0.5, 0.5]], "relaxed_in": "r²SCAN", "starting_structure": "a calculated one from the Alexandria database"}, "ground_state": {"method": "r²SCAN", "program": "dft", "energy_above_hull_meV_per_atom": 39, "magnetic_order": "none"}, "notes_on_the_results": {"notes": ["The mean ε₁ first rises through zero at 6.78 eV, but with an ε₂ of 2.3 that is too damped to count as a plasmon. With such a loss a zero counts only if its width is under a fifth of its energy, and this one's width is 2.00 eV. The lowest zero that is sharp, or has little loss, is the plasmon at 15.45 eV.", "Up to 8 eV, the mean ε₂ of the transitions between bands has a local peak of 30 at 0.8 eV. It is already over 1 at 0.3 eV, the lowest energy that is looked at, so no onset is given. A clear window, in which it stays under 1 just above the plasmon, is looked for only where the plasmon lies under 5 eV.", "The absorption of a small sphere of it in water has no strong, clear peak between 0.5 and 5 eV, but rises to 90 μm² per μm³ by 5 eV. The sphere's plasmon needs ε₁ near −3.5 and a small ε₂."]}, "run_times": {"this_property": ["r²SCAN single point with independent-particle optics (4 atoms, 1,024 k-points, 58 bands, k·p interpolation between the k-points): 34 s on 4 vCPUs (Intel Xeon)."]}}